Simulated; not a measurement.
{"material": "amorphous SiO₂/largely crystalline HfO₂ with an oxide layer of 75% Mo and 25% Gd", "family": "dipole layers between amorphous silica and largely crystalline hafnia", "design": {"dopant": "Mo", "codopant": "Gd", "share": 25}, "added_cations_1e14_per_cm2": {"Gd": 1.81, "Mo": 5.44}, "method": "Learned potentials made this structure. NEP89 quenched the two films, and PET-MAD relaxed them, and then, with every mass set to 25 u, melted the middle of the stack at 5000 K, held it at 3200 K for 4.5 ps, cooled it to 1400 K in 9 ps and then to 100 K, and relaxed it. r²SCAN in VASP at 420 eV (PAW, Γ point, dipole correction) then relaxed it for up to 12 steps, towards 0.12 eV/Å. Atoms tagged 0 stayed where the potentials put them, and those tagged 2 moved as one body. A threshold shift is the vacuum step of a blank, which is the same stack with a layer of HfO₂, less this stack's. The learned potential is poor for open 4f shells, so it melted Y in place of Gd, and only the DFT relaxation tells the two apart. There Gd is trivalent, with its 4f electrons held in the core, so their levels are left out of the gap. Our DFT code has no PAW file of Eu, Gd or Yb with 4f in the core, so VASP calculated these cells. The undoped ones are our DFT code's.", "check_against_measurements": "This method missed its check: for six elements, differences between mean shifts were 0.32 V off, where 0.25 was allowed and predicting no change gives 0.44. That supports a large change's direction, and not its size. The other quantities are unchecked. Measured with Gd alone, in other stacks: about −0.35 V from a cap of unknown dose, though +0.11 V without the gate's silicon overlayer (Caraveo-Frescas et al., Applied Physics Letters, 2012). No measured shift was compared for Mo.", "limits": "There is no silicon channel, gate metal or fixed charge, and the layer was put at the interface by hand. The potentials have no explicit long-range electrostatics. PET-MAD's energies favour large dipoles more than r²SCAN's do, so it probably exaggerates differences between layers. The slab's free faces can set its gap. The melt's height is fixed by an assumed volume for each oxide, which the added thickness mostly repeats.", "note": "This is one small glass. Its step scatters from glass to glass by 0.6 to 1.2 V, depending on the layer, so only the mean of many is a prediction. A state's shares are of its weight inside VASP's PAW spheres, and another division would give other shares.", "zero_of_the_shifts": "The blank only adds HfO₂ to HfO₂, which should shift nothing, yet its vacuum step lies 0.26 ± 0.05 V from that of the stack with no layer, for an unknown cause. So the zero of these shifts is unsure by about that much, and those from the blank were mostly more negative than the measured ones.", "threshold_shift_of_all_cells_V": {"mean": -0.372, "standard_error": 0.076, "cells": 127, "mean_from_the_stack_with_no_layer": -0.111}, "r2SCAN": {"vacuum_step_hafnia_less_silica_eV": 1.937, "slab_gap_eV": 1.832, "highest_filled_state_shares": {"O": 0.9, "Si": 0.0, "Hf": 0.1, "Mo": 0.0, "Gd": 0.0}, "lowest_empty_state_shares": {"O": 0.23, "Si": 0.0, "Hf": 0.03, "Mo": 0.73, "Gd": 0.0}, "threshold_shift_V": -2.391, "largest_force_left_eV_per_angstrom": 0.138, "dopants": {"Gd": {"effective_coordination_number": 5.33, "oxygen_bond_angstrom": 2.281, "share_of_its_oxygens_on_Si": 0.27, "share_of_its_oxygens_on_Hf": 0.36}, "Mo": {"effective_coordination_number": 3.97, "oxygen_bond_angstrom": 1.801, "share_of_its_oxygens_on_Si": 0.16, "share_of_its_oxygens_on_Hf": 0.4}}, "Si_O_Si_bridges": 44, "oxygens_on_one_Si": 7, "O_O_bonds": 0}, "structure_from_the_learned_potentials": {"cell_angstrom": [10.5, 10.5, 31.0], "elements": "O O Si Si Si O O O Si O O Si O O Si O Si O Si Si O O O O O Si O Si O O O O Si O Si Si O O Si O O O O Si O O O O O O Si O O Si O O O O O O Si O Si O Si Si O O O Si Si O O O O O O O Hf O O Hf O Hf O Hf Hf O Hf O Hf Hf O O Hf O O O Hf O O O O O O Hf O O Hf O O Hf O O Hf O Hf O Hf O Hf Hf Hf O Hf O Hf O O O Hf O O O O O O O O O Hf O O Hf Mo Mo O O O O Mo O Gd O O O O O Gd O O Mo O O O O O O O O Mo Mo O", "tags": "11100011100110011011101000011110000000100010011110101111001111101011100022111121112122111221121122212221122111211111211112212211121212112211111211111111111111111111111111111", "positions_angstrom": [[5.096, 2.045, 12.642], [9.677, 1.82, 12.631], [0.801, 4.284, 10.811], [5.177, 0.056, 7.098], [10.236, 8.836, 7.484], [8.065, 0.122, 8.797], [9.181, 4.218, 13.659], [2.156, 0.36, 10.813], [2.255, 4.989, 13.534], [1.141, 4.42, 7.877], [4.697, 5.555, 5.917], [9.044, 3.305, 12.386], [2.988, 3.129, 17.039], [2.021, 5.082, 5.513], [1.091, 3.98, 6.311], [8.974, 10.169, 11.327], [6.108, 2.526, 11.51], [6.965, 6.523, 7.061], [9.523, 10.415, 9.857], [4.929, 4.913, 9.739], [0.985, 5.67, 9.902], [5.476, 10.496, 8.661], [8.018, 6.865, 9.44], [4.266, 1.364, 6.699], [8.49, 2.088, 7.068], [3.159, 6.142, 6.043], [2.283, 10.496, 5.727], [6.564, 10.368, 9.789], [9.746, 3.906, 11.02], [10.401, 1.214, 9.614], [5.515, 6.345, 10.285], [9.384, 10.019, 6.688], [2.674, 8.983, 6.241], [4.204, 9.258, 6.818], [2.622, 1.268, 6.711], [8.585, 3.684, 6.724], [8.774, 4.814, 7.905], [2.877, 6.382, 7.63], [1.532, 1.423, 9.736], [6.706, 0.15, 6.492], [2.934, 7.616, 5.359], [1.292, 8.655, 7.072], [0.606, 10.119, 12.803], [8.154, 0.487, 7.219], [1.854, 2.555, 6.132], [6.576, 8.872, 10.326], [3.335, 4.941, 9.596], [7.479, 3.135, 12.002], [3.424, 3.853, 13.615], [9.471, 7.399, 7.291], [3.824, 2.314, 13.591], [7.084, 4.106, 6.134], [7.338, 7.067, 12.002], [9.59, 0.224, 12.852], [6.499, 1.118, 10.739], [2.641, 1.287, 13.18], [10.009, 3.853, 5.878], [5.543, 4.683, 8.281], [3.007, 9.136, 12.868], [6.054, 5.12, 13.707], [6.845, 7.256, 10.478], [8.823, 10.259, 14.153], [2.13, 10.457, 12.426], [2.164, 1.002, 8.271], [3.452, 7.816, 13.746], [2.068, 5.464, 8.694], [10.425, 6.599, 19.796], [1.615, 2.969, 10.18], [5.362, 3.623, 10.593], [8.352, 6.4, 7.923], [6.032, 5.204, 6.807], [10.206, 9.215, 9.064], [9.43, 3.431, 23.996], [1.924, 10.292, 23.378], [7.762, 9.251, 22.13], [10.2, 3.668, 19.907], [4.883, 3.5, 20.973], [7.475, 8.8, 19.485], [3.366, 8.692, 23.826], [2.58, 3.826, 19.783], [7.711, 4.541, 21.87], [9.45, 8.429, 19.856], [10.008, 8.776, 25.641], [5.976, 3.8, 22.694], [1.954, 1.697, 25.302], [3.135, 1.655, 23.64], [6.506, 0.096, 19.319], [4.942, 5.727, 22.485], [3.692, 8.592, 19.92], [4.183, 3.474, 23.792], [8.741, 1.513, 23.792], [0.598, 0.223, 21.731], [2.45, 5.117, 21.808], [6.865, 4.848, 24.537], [6.056, 0.134, 22.639], [8.308, 7.008, 20.909], [9.82, 7.126, 23.755], [7.267, 7.838, 25.567], [5.992, 6.712, 24.616], [10.263, 8.897, 18.042], [9.935, 10.267, 23.501], [1.559, 3.648, 23.503], [2.035, 8.743, 25.456], [6.828, 2.123, 23.306], [10.347, 0.958, 17.134], [0.681, 7.018, 25.216], [1.778, 6.907, 23.517], [10.006, 1.888, 22.102], [8.805, 5.208, 20.26], [7.986, 0.809, 18.104], [1.947, 5.123, 25.525], [1.273, 10.461, 18.238], [4.288, 1.857, 15.063], [4.394, 1.268, 21.928], [4.131, 5.327, 20.442], [5.441, 6.646, 16.86], [8.774, 5.335, 23.757], [7.442, 6.921, 23.218], [0.893, 3.583, 21.524], [5.31, 9.466, 20.933], [1.284, 6.878, 21.41], [3.078, 5.268, 23.817], [0.566, 3.48, 25.197], [1.846, 5.501, 17.68], [8.437, 8.635, 24.162], [9.95, 1.515, 25.484], [3.542, 1.908, 20.275], [10.261, 5.237, 22.009], [7.887, 3.475, 18.968], [7.434, 10.428, 24.16], [6.557, 7.797, 21.541], [9.971, 5.306, 25.537], [0.3, 8.701, 21.358], [5.451, 8.483, 23.379], [2.544, 10.346, 19.977], [5.308, 6.984, 20.029], [3.996, 6.859, 24.878], [4.362, 0.116, 24.064], [0.051, 6.962, 16.214], [6.959, 0.99, 20.919], [9.586, 2.012, 18.664], [2.011, 1.833, 21.74], [5.897, 2.731, 17.033], [0.742, 10.365, 25.09], [6.647, 4.159, 17.808], [1.715, 3.813, 17.976], [10.179, 0.243, 19.842], [1.416, 4.574, 12.231], [10.461, 3.567, 17.278], [1.38, 1.919, 18.909], [6.599, 6.701, 13.683], [0.893, 9.497, 15.863], [8.943, 9.989, 16.365], [7.467, 6.036, 18.665], [2.996, 8.282, 21.868], [7.593, 4.681, 16.422], [7.945, 6.811, 14.735], [2.808, 7.77, 15.264], [9.771, 4.962, 15.51], [5.135, 4.713, 18.641], [1.326, 5.043, 14.804], [1.436, 7.982, 16.496], [2.704, 6.782, 19.933], [2.318, 8.516, 18.018], [2.999, 6.41, 13.113], [4.778, 1.262, 18.802], [7.478, 8.366, 16.914], [5.098, 7.843, 13.888], [2.99, 0.415, 17.048], [5.148, 8.917, 18.401], [6.37, 7.521, 17.986], [4.526, 1.265, 16.773], [5.691, 0.078, 16.475]]}, "structure_after_r2SCAN": {"cell_angstrom": [10.5, 10.5, 31.0], "elements": "O O Si Si Si O O O Si O O Si O O Si O Si O Si Si O O O O O Si O Si O O O O Si O Si Si O O Si O O O O Si O O O O O O Si O O Si O O O O O O Si O Si O Si Si O O O Si Si O O O O O O O Hf O O Hf O Hf O Hf Hf O Hf O Hf Hf O O Hf O O O Hf O O O O O O Hf O O Hf O O Hf O O Hf O Hf O Hf O Hf Hf Hf O Hf O Hf O O O Hf O O O O O O O O O Hf O O Hf Mo Mo O O O O Mo O Gd O O O O O Gd O O Mo O O O O O O O O Mo Mo O", "tags": "11100011100110011011101000011110000000100010011110101111001111101011100022111121112122111221121122212221122111211111211112212211121212112211111211111111111111111111111111111", "positions_angstrom": [[5.078, 2.058, 12.563], [9.789, 1.94, 12.513], [0.782, 4.407, 10.829], [5.177, 0.056, 7.098], [10.236, 8.836, 7.484], [8.065, 0.122, 8.797], [9.254, 4.286, 13.728], [2.206, 0.504, 10.83], [2.375, 5.185, 13.467], [1.141, 4.42, 7.877], [4.697, 5.555, 5.917], [9.079, 3.41, 12.438], [3.216, 3.551, 17.011], [2.021, 5.082, 5.513], [1.091, 3.98, 6.311], [9.008, 10.242, 11.329], [6.153, 2.586, 11.521], [6.965, 6.523, 7.061], [9.545, 10.436, 9.855], [4.941, 4.964, 9.743], [0.97, 5.753, 9.847], [5.476, 10.496, 8.661], [8.01, 6.886, 9.43], [4.266, 1.364, 6.699], [8.49, 2.088, 7.068], [3.159, 6.142, 6.043], [2.283, 10.496, 5.727], [6.57, 10.413, 9.798], [9.724, 4.079, 11.064], [10.412, 1.23, 9.554], [5.5, 6.425, 10.218], [9.384, 10.019, 6.688], [2.674, 8.983, 6.241], [4.204, 9.258, 6.818], [2.622, 1.268, 6.711], [8.585, 3.684, 6.724], [8.774, 4.814, 7.905], [2.877, 6.382, 7.63], [1.533, 1.501, 9.738], [6.706, 0.15, 6.492], [2.934, 7.616, 5.359], [1.292, 8.655, 7.072], [0.649, 10.229, 12.774], [8.154, 0.487, 7.219], [1.854, 2.555, 6.132], [6.61, 8.916, 10.327], [3.343, 4.953, 9.592], [7.506, 3.171, 12.087], [3.504, 4.008, 13.415], [9.471, 7.399, 7.291], [3.865, 2.464, 13.558], [7.084, 4.106, 6.134], [7.305, 7.071, 12.004], [9.649, 0.36, 12.832], [6.542, 1.217, 10.67], [2.648, 1.439, 13.225], [10.009, 3.853, 5.878], [5.543, 4.683, 8.281], [3.084, 9.303, 12.834], [6.136, 5.324, 13.958], [6.847, 7.293, 10.488], [8.844, 10.499, 14.13], [2.177, 10.606, 12.453], [2.164, 1.002, 8.271], [3.525, 8.02, 13.773], [2.068, 5.464, 8.694], [10.624, 7.092, 19.779], [1.547, 3.058, 10.176], [5.442, 3.723, 10.618], [8.352, 6.4, 7.923], [6.032, 5.204, 6.807], [10.206, 9.215, 9.064], [9.646, 3.927, 23.928], [2.14, 10.788, 23.309], [7.982, 9.723, 22.058], [10.393, 4.152, 19.868], [5.072, 4.005, 20.955], [7.685, 9.269, 19.412], [3.582, 9.188, 23.757], [2.797, 4.312, 19.728], [7.917, 5.028, 21.821], [9.646, 8.895, 19.864], [10.224, 9.271, 25.572], [6.197, 4.295, 22.681], [2.17, 2.193, 25.234], [3.351, 2.151, 23.571], [6.712, 0.557, 19.303], [5.164, 6.226, 22.441], [3.893, 9.084, 19.887], [4.4, 3.97, 23.724], [8.957, 2.008, 23.723], [0.842, 0.7, 21.68], [2.659, 5.615, 21.75], [7.081, 5.344, 24.468], [6.27, 0.621, 22.595], [8.504, 7.484, 20.86], [10.036, 7.621, 23.686], [7.483, 8.334, 25.499], [6.208, 7.208, 24.547], [10.494, 9.328, 18.029], [10.151, 10.762, 23.432], [1.775, 4.143, 23.434], [2.251, 9.239, 25.388], [7.053, 2.617, 23.237], [10.568, 1.39, 17.136], [0.897, 7.514, 25.147], [1.994, 7.403, 23.449], [10.26, 2.378, 22.045], [9.005, 5.687, 20.238], [8.196, 1.282, 18.1], [2.163, 5.618, 25.457], [1.491, 10.926, 18.234], [4.41, 2.175, 15.025], [4.629, 1.767, 21.89], [4.333, 5.831, 20.422], [5.669, 7.041, 16.819], [8.99, 5.831, 23.688], [7.653, 7.416, 23.158], [1.073, 4.052, 21.492], [5.528, 9.954, 20.871], [1.495, 7.361, 21.369], [3.294, 5.764, 23.748], [0.782, 3.976, 25.128], [2.052, 5.951, 17.629], [8.653, 9.131, 24.094], [10.166, 2.011, 25.416], [3.787, 2.434, 20.273], [10.469, 5.721, 21.959], [8.052, 3.896, 18.966], [7.65, 10.924, 24.092], [6.756, 8.284, 21.502], [10.187, 5.802, 25.469], [0.534, 9.184, 21.319], [5.667, 8.979, 23.31], [2.726, 10.81, 19.967], [5.528, 7.463, 19.992], [4.212, 7.354, 24.809], [4.578, 0.612, 23.995], [0.167, 7.302, 16.275], [7.191, 1.455, 20.879], [9.807, 2.457, 18.671], [2.249, 2.342, 21.684], [6.024, 3.21, 17.017], [0.958, 10.861, 25.022], [6.831, 4.62, 17.831], [1.948, 4.26, 17.95], [10.385, 0.709, 19.812], [1.466, 4.816, 12.181], [10.67, 3.987, 17.282], [1.572, 2.393, 18.897], [6.653, 6.907, 13.772], [1.007, 9.868, 15.785], [9.101, 10.424, 16.386], [7.663, 6.452, 18.646], [3.23, 8.773, 21.816], [7.772, 5.066, 16.408], [8.069, 7.12, 14.702], [2.86, 8.048, 15.255], [9.922, 5.277, 15.528], [5.314, 5.188, 18.643], [1.481, 5.252, 14.757], [1.519, 8.391, 16.539], [2.921, 7.279, 19.893], [2.5, 8.975, 17.986], [3.134, 6.606, 13.091], [4.982, 1.707, 18.815], [7.703, 8.735, 16.877], [5.177, 8.086, 13.889], [3.2, 0.853, 17.076], [5.34, 9.347, 18.336], [6.56, 7.956, 17.965], [4.729, 1.73, 16.79], [5.944, 0.572, 16.513]]}, "run_times": ["melt and quench of 2 cells with the learned potential PET-MAD, 64 runs (173 atoms): 2,677 to 6,083 s each on 4 vCPUs (AMD EPYC, Intel Xeon).", "r²SCAN relaxation in VASP, 128 runs (173 atoms): 1,698 to 10,120 s each on 16 vCPUs (AMD EPYC, Intel Xeon).", "HSE06 single point in VASP, 4 runs (173 atoms): 1,449 to 2,208 s each on 16 vCPUs (AMD EPYC, Intel Xeon)."]}